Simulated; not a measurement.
{"formula": "Mg6IrZn12", "space_group": "R-3", "property": "plasma frequency and Fermi velocity", "method": {"name": "r²SCAN", "program": "The DFT code and BoltzTraP2 26.3.1", "known_error": "In our tests on 28 metals, its plasma frequencies missed the measured ones by 13% in the median and were mostly too high, most of all in the magnets Fe and FeSn, at 1.7 and 2.6 times the measured."}, "notes": ["BoltzTraP2 interpolated the bands from 2682 irreducible k-points. The sums over the Fermi surface are at 300 K, without spin–orbit coupling. The plasma frequency is Drude's, unscreened. All electrons are taken to have one mean free path λ, which isn't calculated. Correlations that make electrons heavier are left out."], "values": {"plasma_frequency_eV": 5.01, "rms_fermi_velocity_1e5_m_per_s": 7.33, "resistivity_times_mean_free_path_1e-16_ohm_m2": 15.6, "lowest_plasma_frequency_eV": 4.43, "highest_plasma_frequency_eV": 5.27, "resistivity_times_mean_free_path_along_best_axis_1e-16_ohm_m2": 14.4, "resistivity_times_mean_free_path_along_worst_axis_1e-16_ohm_m2": 18.8}, "structure": {"cell": {"a": 9.908, "c": 10.979}, "sites": [["Mg", "18f", 0.0279, 0.4293, 0.7138], ["Ir", "3a", 0, 0, 0], ["Zn", "18f", 0.0495, 0.1776, 0.8114], ["Zn", "18f", 0.0531, 0.8692, 0.4037]], "relaxed_in": "r²SCAN", "starting_structure": "a calculated one from the Alexandria database"}, "ground_state": {"method": "r²SCAN", "program": "dft", "energy_above_hull_meV_per_atom": 91, "magnetic_order": "none"}, "notes_on_the_results": {"notes": ["The plasma frequency is 5.27 eV in the ab plane and 4.43 along c, with a root mean square of 5.01. On their own k-mesh, these sums have 0.29 states per eV and atom at the Fermi level.", "The resistivity times λ is 14.4 × 10⁻¹⁶ Ω m² in the ab plane and 18.8 along c, with a harmonic mean of 15.6."]}, "run_times": {"this_property": ["r²SCAN single point with band energies, 10 runs (19 atoms, 160 k-points): from 30 s (bands at 320 k-points) to 2.8 min (bands at 1,341 k-points) on 16 vCPUs, summing to 12 min.", "BoltzTraP2, band interpolation and Boltzmann transport, 5 runs (19 atoms, 7 bands): from 4 s (46 irreducible k-points) to 61 s (2,682 irreducible k-points) on 4 vCPUs (AMD EPYC), summing to 89 s.", "Together these used 3.2 vCPU-hours."]}}